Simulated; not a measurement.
{"formula": "Ti8Sn2Sb", "space_group": "C2/m", "property": "orbital make-up of the electronic states", "method": {"name": "r²SCAN, with Löwdin's projections of the states", "program": "our DFT code", "known_error": "In our tests on 61 crystals, our DFT code and VASP agreed within 0.05 eV on a centre and 1 point on a share nine times in ten, but another choice of orbitals often changes a share by 10 to 60% of itself, and typically moves a centre by 0.1 eV, or by 0.3 for an early metal's d and 0.7 for a metal's p."}, "notes": ["Our DFT code projects the states on free atoms' orbitals, made orthogonal by Löwdin's method, and our own script averages over energy, so counts and shares are approximate.", "A shell's centre is the mean energy of the middle 80% of its filled states, over all its element's atoms, and its marks are the means around their 10% and 90% points. Its count includes its share of the bonds, so a formally empty shell has one too.", "Energies are from the Fermi level, and states are counted down to −17 eV. A shell may have gaps between its marks, so its centre is a mean and needn't be a level. Weight in a distant band can pull a mark far out, and the centre too.", "Densities of states are of both spins, and are converged to about 5%, except beside narrow peaks and in dips. Those at the Fermi level are averaged over about 0.1 eV, so beside a steep edge they take in its tail.", "The rest of the states lies in shells that aren't named, such as most elements' outer s, or in no orbital, as between the atoms. Most metals' empty p shells aren't projected on, so their neighbours' counts and shares take in part of that weight.", "These states are calculated without spin–orbit coupling, which would split Sb 5p and Sn 5p.", "The remaining notes are on the crystal's structure and ground state.", "r²SCAN can give a metal moments that are too large, or that the real one lacks, and can choose the wrong order."], "structure": {"cell": {"a": 16.027, "b": 4.758, "c": 5.295, "beta": 94.31}, "sites": [["Ti", "4i", 0.0888, 0, 0.5352], ["Ti", "4i", 0.1731, 0, 0.1029], ["Ti", "4i", 0.2664, 0, 0.6664], ["Ti", "4i", 0.4542, 0, 0.7289], ["Sn", "4i", 0.3507, 0, 0.2088], ["Sb", "2a", 0, 0, 0]], "relaxed_in": "r²SCAN", "starting_structure": "a calculated one from the Alexandria database"}, "values": {"filled_shells": {"Ti 3d": {"electrons_per_atom": 3.0, "centre_eV": -1.35, "lower_mark_eV": -3.6, "upper_mark_eV": -0.4}, "Sn 5s": {"electrons_per_atom": 1.4, "centre_eV": -8.2, "lower_mark_eV": -8.9, "upper_mark_eV": -5.3}, "Sn 5p": {"electrons_per_atom": 3.2, "centre_eV": -3.1, "lower_mark_eV": -5.0, "upper_mark_eV": -1.2}, "Sb 5s": {"electrons_per_atom": 1.5, "centre_eV": -10.54, "lower_mark_eV": -11.1, "upper_mark_eV": -6.6}, "Sb 5p": {"electrons_per_atom": 3.8, "centre_eV": -3.92, "lower_mark_eV": -5.6, "upper_mark_eV": -1.5}}, "states_at_the_fermi_level_per_eV_per_atom": 0.56, "mean_states_per_eV_per_atom_in_ranges_from_the_fermi_level": {"−1.5 to 0 eV": 1.11, "−0.3 to 0 eV": 0.44, "0 to 0.3 eV": 0.69, "0 to 1.5 eV": 1.0}, "shares_at_the_fermi_level_percent": {"Ti 3d": 87, "Sn 5p": 3, "Sb 5p": 1, "the rest": 9}, "states_at_the_fermi_level_per_eV_per_atom_of_its_element": {"Ti 3d": 0.67, "Sn 5s": 0.013, "Sn 5p": 0.086, "Sb 5s": 0.009, "Sb 5p": 0.064}}, "ground_state": {"method": "r²SCAN", "program": "our DFT code", "energy_above_hull_meV_per_atom": 47, "magnetic_order": "antiferromagnetic"}, "notes_on_the_results": {"notes": ["Within 1.5 eV of the Fermi level the density of states, per eV and atom and averaged over about 0.1 eV, is highest (1.98) at −0.85 eV. It stays above half of that from −1.38 to −0.58 eV. Within 1.5 eV of the Fermi level it is lowest (0.37) at −0.20 eV."]}, "run_times": {"this_property": ["Our DFT code, r²SCAN single point with density of states (11 atoms, 448 k-points, 2,925-point k-mesh for the density of states, spin-polarised): 5.1 min on 16 vCPUs (AMD EPYC)."]}}